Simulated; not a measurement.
{"formula": "Mo2S3", "space_group": "P2_1/m", "property": "an error bar on a formation energy", "method": {"name": "BEEF-vdW's ensemble, starting from the crystal as relaxed in r²SCAN", "program": "VASP 6.6.1", "settings": {"compare": "elements"}, "run_in": "BEEF-vdW", "as_run": ["Energies in BEEF-vdW, by VASP. Each spread is one standard deviation over its ensemble of functionals, with the structures and densities held.", "The crystal was relaxed again in BEEF-vdW, from its ground state's magnetic order, and its volume grew by 1.3% and it lost its moments."], "by_quantity": ["formation energy: BEEF-vdW, with its ensemble's spread"], "in_general": "The crystal, its elements and competing phases are relaxed in BEEF-vdW, which has an ensemble of variants (Wellendorff et al., 2012). All variants are GGAs with the same dispersion, so their spread misses shared errors. Of our 124 nonmagnetic compounds, 65% had a measured enthalpy within one spread. BEEF-vdW's formation enthalpies averaged 0.18 eV per atom too shallow for insulators, 0.12 for carbides, nitrides and borides, and about right for intermetallics. VASP gives the energies, their parts, forces and stresses, and ASE makes the ensemble's members from the parts. Our own scripts step the structures to their minima, take differences between phases, and work out the members' spread and shares.", "caveats": ["The ground state's runs didn't search the filling of the open d or f shell, so a state of lower energy, perhaps with a gap, may have been missed."]}, "notes": ["Energies in BEEF-vdW, by VASP. Each spread is one standard deviation over its ensemble of functionals, with the structures and densities held.", "It wasn't set against any competing phase.", "All the ensemble's functionals are GGAs, so its spread leaves out what a U or exact exchange would do to d or f electrons with moments. Our 124 test compounds had no moments."], "structure": {"cell": {"a": 6.138, "b": 3.208, "c": 8.693, "beta": 102.66}, "sites": [["Mo", "2e", 0.1072, 0.25, 0.1233], ["Mo", "2e", 0.3147, 0.25, 0.511], ["S", "2e", 0.5043, 0.25, 0.3043], ["S", "2e", 0.7266, 0.25, 0.0142], ["S", "2e", 0.9706, 0.25, 0.6578]], "relaxed_in": "r²SCAN", "starting_structure": "a measured one from the Crystallography Open Database"}, "values": {"formation_energy_in_BEEF-vdW_in_eV_per_atom": -0.678, "spread_of_the_formation_energy_over_BEEF-vdW's_ensemble_in_eV_per_atom": 0.115}, "notes_on_the_results": {"notes": ["The crystal was relaxed again in BEEF-vdW, from its ground state's magnetic order, and its volume grew by 1.3% and it lost its moments.", "Formation energy: −0.678 eV per atom, with a spread of 0.115, from bcc Mo (space group Im-3m) and orthorhombic S₈ (space group Fddd)."], "on_the_method": {"uncertainty_of_the_calculation": {"formation energy": "0.12 eV per atom"}}}, "run_times": {"this_calculation": ["VASP, BEEF-vdW single point, 4 runs (10 atoms): from 61 s (30 k-points, spin-polarised, light settings) to 7.7 min (294 k-points, spin-polarised) on 16 vCPUs, summing to 18 min.", "The learned potential PET-OMat, finite-difference Hessian to precondition DFT's relaxation, 3 runs (10 atoms): 8 to 10 s each on 4 vCPUs (Intel Xeon), summing to 28 s.", "VASP, BEEF-vdW relaxation, 3 runs (10 atoms): from 6.7 min (294 k-points, 3 steps) to 11 min (120 k-points, spin-polarised, 5 steps) on 16 vCPUs (AMD EPYC), summing to 29 min.", "VASP, BEEF-vdW single point with its error ensemble, 2 runs: 14 s (1 atom, 19×19×19 k-mesh) and 3.5 min (10 atoms, 294 k-points) on 16 vCPUs (AMD EPYC).", "VASP, BEEF-vdW single point with its error ensemble (32 atoms, 32 k-points): 2.8 min on 32 vCPUs (AMD EPYC).", "Together these used 15 vCPU-hours."]}}